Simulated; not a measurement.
{"formula": "BC9N2Br2Cl5F2", "space_group": "P-1", "property": "refractive index and optical absorption", "method": {"name": "r²SCAN+rVV10 by independent particles, moved to HSE06's gap, without excitons, local fields, phonons or spin–orbit coupling", "program": "dft", "known_error": "In our tests on three crystals of molecules or rare-gas atoms the refractive index was 6 to 9% too high, partly because their relaxed cells are denser than the measured ones."}, "notes": ["Local fields, which are strong in a molecule or a molecular ion, would lower the index most along its bonds, and can halve the birefringence.", "The onsets rest on HSE06's gap, which is too narrow in such crystals, and leave out excitons, which lower a real edge and so take back much of that error, or reverse it. In our two tests, that gap lay 0.3 and 0.4 eV above the measured edge of absorption.", "Coordinates of k are in the reciprocal axes of the conventional cell."], "caution": "The crystal's structure or ground state is in some doubt; see the notes after the results.", "values": {"refractive_index_at_long_wavelengths": 2.09, "electronic_permittivity": 4.38, "refractive_index_at_589_nm": 3.08, "refractive_index_at_589_nm_by_polarisation": {"at 38° from b": 1.63, "at 15° from a": 2.34, "at 49° from c": 4.51}, "birefringence_at_long_wavelengths": 0.892, "birefringence_at_589_nm": 2.884, "abbe_number": null, "onset_of_direct_absorption_at_1_per_μm_eV": 2.13, "onset_above_band_gap_eV": 0.05, "onset_of_direct_absorption_at_10_per_μm_eV": 2.21, "direct_absorption_at_589_nm_per_μm": 0, "efficiency_of_an_ideal_solar_cell_0.5_μm_thick_by_direct_absorption_percent": 18.3}, "structure": {"cell": {"a": 8.784, "b": 9.033, "c": 9.602, "alpha": 97.52, "beta": 105.86, "gamma": 107.38}, "sites": [["B", "2i", 0.2339, 0.0172, 0.2896], ["C", "2i", 0.228, 0.7963, 0.0853], ["C", "2i", 0.3391, 0.7478, 0.0255], ["C", "2i", 0.3483, 0.675, 0.4552], ["C", "2i", 0.3777, 0.2478, 0.5249], ["C", "2i", 0.3964, 0.8999, 0.6766], ["C", "2i", 0.4424, 0.8104, 0.5757], ["C", "2i", 0.4623, 0.6388, 0.3935], ["C", "2i", 0.4851, 0.9666, 0.214], ["C", "2i", 0.5008, 0.8551, 0.1046], ["N", "2i", 0.3142, 0.9247, 0.1988], ["N", "2i", 0.3885, 0.1459, 0.4161], ["Br", "2i", 0.1195, 0.5583, 0.3782], ["Br", "2i", 0.3091, 0.1576, 0.9377], ["Cl", "2i", 0.0164, 0.712, 0.0219], ["Cl", "2i", 0.1908, 0.8464, 0.6668], ["Cl", "2i", 0.1961, 0.2347, 0.5579], ["Cl", "2i", 0.2846, 0.586, 0.8868], ["Cl", "2i", 0.42, 0.4869, 0.2489], ["F", "2i", 0.1429, 0.0906, 0.2008], ["F", "2i", 0.1347, 0.9146, 0.3503]], "relaxed_in": "r²SCAN+rVV10", "starting_structure": "a measured one from the Crystallography Open Database"}, "ground_state": {"method": "r²SCAN+rVV10", "program": "dft", "energy_above_hull_meV_per_atom": 133, "magnetic_order": "none"}, "notes_on_the_results": {"notes": ["Every transition is moved up by 0.47 eV, which makes the least direct gap 2.13 eV, as in HSE06. The band gap in HSE06 is 2.08 eV, and without phonons nothing is absorbed between the two.", "The transition across r²SCAN+rVV10's least direct gap, at a point near k = (0.39, 0, −0.31), is weak: its Kane energy 2|p|²/m is 0.14 eV, as a mean over polarisations. No transition at that point up to 3.0 eV higher has a mean Kane energy of 1 eV. But absorption is strong just above that gap, so the transition across the least direct gap doesn't describe the edge.", "Some polarisation reaches 1 per μm at 2.13 eV, and at 2.79 eV all of them do, a spread of 0.66 eV. The first polarisation lies at 48° from b and the last at 26° from c, 64° apart. In between, the strongest absorption falls back to 0.47 per μm, at 2.66 eV.", "Up to 9 eV, the mean ε₂, smoothed by 0.1 eV, has 6 peaks, of which the lowest in energy and the most prominent are 9.9 at 2.3 eV, 2.5 at 3.0 eV, 2.1 at 6.1 eV and 2.6 at 8.7 eV.", "The mean index doesn't rise from 656 nm to 486, where it is 2.54 and 0.52, so it has no Abbe number.", "Sunlight (AM1.5G) offers 12.8 mA/cm² above the band gap of 2.08 eV, of which a film 500 nm thick on a mirror, with no reflection at its front, absorbs 11.2. With only the radiative loss of a perfect absorber with that gap, a film's efficiency would be 18.3%.", "The remaining notes are on the crystal's structure and ground state.", "In our tests on crystals of molecules, so narrow a gap in r²SCAN+rVV10 was typically 25 to 40% narrower than HSE06's, which may itself be too narrow."]}, "run_times": {"this_property": ["HSE06 single point with band energies (42 atoms, 18 k-points, bands at 7 k-points): 51 s on 32 vCPUs (Intel Xeon).", "r²SCAN+rVV10 single point with independent-particle optics (42 atoms, 36 k-points, 251 bands, k·p interpolation between the k-points): 74 s on 16 vCPUs (Intel Xeon).", "r²SCAN+rVV10 single point with independent-particle optics (42 atoms, 36 k-points, 1 k-point for the optics, 62 empty bands): 48 s on 16 vCPUs (Intel Xeon).", "Together these used 60 vCPU-minutes."]}}